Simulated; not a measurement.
{"material": "amorphous SiO₂/largely crystalline HfO₂ with an oxide layer of 75% Lu and 25% La", "family": "dipole layers between amorphous silica and largely crystalline hafnia", "design": {"dopant": "La", "codopant": "Lu", "share": 75}, "added_cations_1e14_per_cm2": {"La": 1.81, "Lu": 5.44}, "method": "Learned potentials made this structure. NEP89 quenched the two films, and PET-MAD relaxed them, and then, with every mass set to 25 u, melted the middle of the stack at 5000 K, held it at 3200 K for 4.5 ps, cooled it to 1400 K in 9 ps and then to 100 K, and relaxed it. r²SCAN at 500 eV (PAW, Γ point, dipole correction) then relaxed it for up to 12 steps, towards 0.12 eV/Å. Atoms tagged 0 stayed where the potentials put them, and those tagged 2 moved as one body. The undoped stacks' and crystalline oxides' values were calculated beforehand in the DFT code, with the same PAW files. A threshold shift is the vacuum step of a blank, which is the same stack with a layer of HfO₂, less this stack's.", "check_against_measurements": "This method missed its check: for six elements, differences between mean shifts were 0.32 V off, where 0.25 was allowed and predicting no change gives 0.44. That supports a large change's direction, and not its size. The other quantities are unchecked. No measured shift was compared for Lu.", "limits": "There is no silicon channel, gate metal or fixed charge, and the layer was put at the interface by hand. The potentials have no explicit long-range electrostatics. PET-MAD's energies favour large dipoles more than r²SCAN's do, so it probably exaggerates differences between layers. The slab's free faces can set its gap. The melt's height is fixed by an assumed volume for each oxide, which the added thickness mostly repeats.", "note": "This is one small glass. Its step scatters from glass to glass by 0.6 to 1.2 V, depending on the layer, so only the mean of many is a prediction. A state's shares are as the DFT code divides it among the atoms, and another division would give other shares.", "zero_of_the_shifts": "The blank only adds HfO₂ to HfO₂, which should shift nothing, yet its vacuum step lies 0.26 ± 0.05 V from that of the stack with no layer, for an unknown cause. So the zero of these shifts is unsure by about that much, and those from the blank were mostly more negative than the measured ones.", "threshold_shift_of_all_cells_V": {"mean": -0.294, "standard_error": 0.073, "cells": 128, "mean_from_the_stack_with_no_layer": -0.029}, "r2SCAN": {"vacuum_step_hafnia_less_silica_eV": -0.11, "slab_gap_eV": 3.601, "highest_filled_state_shares": {"O": 0.88, "Si": 0.0, "Hf": 0.02, "La": 0.0, "Lu": 0.09}, "lowest_empty_state_shares": {"O": 0.67, "Si": 0.28, "Hf": 0.01, "La": 0.03, "Lu": 0.02}, "threshold_shift_V": -1.752, "largest_force_left_eV_per_angstrom": 0.103, "dopants": {"La": {"effective_coordination_number": 4.23, "oxygen_bond_angstrom": 2.353, "share_of_its_oxygens_on_Si": 0.12, "share_of_its_oxygens_on_Hf": 0.5}, "Lu": {"effective_coordination_number": 5.28, "oxygen_bond_angstrom": 2.206, "share_of_its_oxygens_on_Si": 0.42, "share_of_its_oxygens_on_Hf": 0.54}}, "Si_O_Si_bridges": 43, "oxygens_on_one_Si": 10, "O_O_bonds": 0}, "structure_from_the_learned_potentials": {"cell_angstrom": [10.5, 10.5, 29.0], "elements": "O O O O Si O Si O O O O O Si O O Si Si Si O Si Si O O O Si O Si O O Si O O O Si O O O O O Si Si O O Si O O O O O Si Si O O O O O O Si Si O Si O O O Si Si O O Si O O Si O Hf Hf O O O O O O O O O O O O Hf O O Hf Hf O O O Hf Hf O O Hf O Hf Hf O Hf Hf Hf Hf O O Hf O Hf O O O O O O O O O O Hf O O O O Hf Hf Hf Hf O O O O Hf O Hf O O Hf O O La Lu O Lu O O O Lu O La O Lu Lu O Lu O O O O O", "tags": "01001111001000010100011011110001001000001110110010001011111100011010110121211222221112211222122211121112112111222212111121112122211212222221211111111111111111111111", "positions_angstrom": [[7.958, 3.794, 7.776], [6.207, 8.593, 10.159], [5.118, 6.359, 5.476], [9.864, 5.05, 6.225], [2.867, 9.778, 9.607], [0.44, 3.08, 9.669], [2.757, 1.919, 10.72], [3.072, 0.194, 13.586], [9.252, 0.925, 7.927], [0.346, 1.408, 5.794], [1.768, 0.51, 16.145], [6.62, 9.999, 7.79], [1.799, 3.466, 8.738], [5.679, 4.941, 7.565], [5.818, 0.955, 5.617], [0.283, 7.099, 12.24], [1.825, 1.175, 6.472], [5.799, 8.169, 11.685], [1.164, 7.209, 6.683], [4.845, 2.131, 6.168], [5.746, 4.946, 5.932], [6.264, 3.731, 9.854], [7.764, 0.683, 10.171], [1.703, 10.051, 6.477], [0.065, 1.951, 10.774], [5.219, 9.529, 12.419], [7.981, 6.338, 11.839], [7.175, 4.983, 12.035], [5.318, 7.782, 7.806], [0.31, 5.913, 7.257], [3.46, 8.271, 6.131], [4.764, 4.014, 12.227], [8.858, 8.914, 8.956], [5.643, 9.071, 8.739], [2.885, 9.291, 11.169], [2.117, 8.838, 8.556], [7.311, 4.863, 5.467], [4.976, 3.59, 5.416], [1.847, 2.175, 7.76], [2.095, 8.552, 6.958], [9.387, 7.476, 9.548], [0.108, 8.253, 13.379], [10.283, 0.44, 10.193], [9.296, 1.217, 6.298], [9.424, 6.157, 12.555], [3.004, 3.295, 9.846], [4.357, 10.012, 9.057], [9.771, 6.56, 8.282], [8.2, 6.638, 10.261], [6.4, 3.652, 8.249], [5.002, 7.804, 6.206], [8.697, 2.614, 5.722], [0.068, 7.618, 10.681], [8.28, 0.032, 5.748], [1.446, 2.018, 11.73], [7.883, 0.137, 12.791], [3.996, 1.24, 11.536], [8.98, 0.049, 9.263], [7.901, 1.284, 11.715], [1.526, 6.163, 12.6], [6.719, 10.214, 6.153], [3.318, 1.574, 5.894], [5.481, 2.404, 7.678], [7.68, 8.638, 18.254], [6.605, 9.129, 17.157], [8.514, 4.124, 6.279], [2.304, 0.768, 9.678], [6.064, 8.851, 5.528], [6.174, 3.834, 11.47], [7.198, 7.668, 12.434], [1.253, 4.799, 7.989], [3.748, 10.172, 12.25], [6.38, 2.485, 21.761], [9.025, 9.648, 19.432], [7.845, 2.483, 23.153], [2.567, 4.267, 19.487], [10.376, 4.264, 19.752], [1.127, 5.986, 21.764], [1.127, 9.49, 21.76], [1.13, 2.489, 21.77], [9.103, 9.499, 21.563], [3.891, 7.739, 23.52], [7.365, 10.155, 16.092], [10.434, 2.418, 17.942], [2.658, 0.599, 19.288], [6.697, 4.231, 23.583], [3.854, 9.5, 21.564], [1.188, 0.852, 17.986], [7.764, 2.728, 17.719], [3.889, 4.237, 23.53], [5.267, 7.734, 22.054], [7.849, 5.982, 23.152], [3.154, 7.827, 14.408], [1.452, 7.738, 23.572], [9.105, 2.486, 21.571], [5.261, 0.736, 22.053], [6.469, 4.29, 18.353], [4.615, 5.819, 15.068], [5.652, 8.017, 16.439], [0.011, 0.739, 22.055], [5.006, 0.831, 20.019], [3.588, 7.236, 16.242], [4.158, 9.585, 19.358], [6.702, 7.734, 23.579], [3.756, 5.966, 19.483], [6.437, 1.433, 16.962], [7.85, 9.487, 23.149], [3.72, 2.472, 19.437], [10.327, 0.784, 19.941], [5.517, 10.191, 17.806], [2.599, 5.986, 23.149], [6.376, 9.485, 21.764], [2.598, 2.487, 23.158], [9.137, 4.238, 23.527], [7.862, 4.168, 19.84], [1.445, 0.736, 23.582], [4.754, 6.995, 11.768], [5.077, 2.637, 17.947], [10.476, 6.051, 17.833], [6.311, 4.191, 16.26], [9.136, 0.735, 23.528], [2.179, 7.151, 19.653], [5.074, 4.221, 19.962], [9.085, 5.821, 19.402], [6.694, 0.736, 23.578], [3.114, 8.626, 17.775], [3.887, 0.739, 23.526], [1.449, 4.24, 23.584], [0.014, 7.738, 22.051], [8.948, 2.404, 19.4], [1.058, 7.788, 18.213], [0.013, 4.235, 22.058], [0.087, 9.584, 18.056], [9.104, 5.988, 21.567], [9.141, 7.74, 23.52], [3.857, 5.983, 21.567], [2.598, 9.49, 23.148], [3.854, 2.491, 21.572], [5.261, 4.232, 22.058], [0.451, 4.05, 15.885], [6.378, 5.982, 21.768], [1.124, 4.193, 17.938], [4.925, 7.775, 19.923], [7.85, 0.716, 19.209], [1.019, 2.191, 14.682], [4.144, 3.975, 16.264], [3.129, 3.326, 14.427], [1.565, 9.396, 14.694], [10.284, 0.172, 14.508], [2.497, 2.664, 17.59], [5.465, 1.832, 15.34], [4.614, 2.208, 13.529], [8.399, 7.292, 15.175], [10.378, 6.181, 15.243], [2.53, 5.594, 17.013], [8.643, 9.421, 14.304], [3.614, 5.961, 13.142], [9.967, 7.711, 19.826], [6.722, 6.22, 15.989], [7.722, 5.864, 17.914], [4.927, 5.721, 17.818], [9.272, 2.251, 11.711], [6.67, 2.35, 12.046], [1.252, 7.815, 16.16]]}, "structure_after_r2SCAN": {"cell_angstrom": [10.5, 10.5, 29.0], "elements": "O O O O Si O Si O O O O O Si O O Si Si Si O Si Si O O O Si O Si O O Si O O O Si O O O O O Si Si O O Si O O O O O Si Si O O O O O O Si Si O Si O O O Si Si O O Si O O Si O Hf Hf O O O O O O O O O O O O Hf O O Hf Hf O O O Hf Hf O O Hf O Hf Hf O Hf Hf Hf Hf O O Hf O Hf O O O O O O O O O O Hf O O O O Hf Hf Hf Hf O O O O Hf O Hf O O Hf O O La Lu O Lu O O O Lu O La O Lu Lu O Lu O O O O O", "tags": "01001111001000010100011011110001001000001110110010001011111100011010110121211222221112211222122211121112112111222212111121112122211212222221211111111111111111111111", "positions_angstrom": [[7.958, 3.794, 7.776], [6.269, 8.602, 10.127], [5.118, 6.359, 5.476], [9.864, 5.05, 6.225], [2.868, 9.77, 9.606], [0.455, 3.075, 9.669], [2.803, 1.904, 10.68], [3.226, 0.24, 13.542], [9.252, 0.925, 7.927], [0.346, 1.408, 5.794], [1.915, 0.53, 16.034], [6.62, 9.999, 7.79], [1.799, 3.466, 8.738], [5.679, 4.941, 7.565], [5.818, 0.955, 5.617], [0.362, 7.09, 12.166], [1.825, 1.175, 6.472], [5.871, 8.147, 11.64], [1.164, 7.209, 6.683], [4.845, 2.131, 6.168], [5.746, 4.946, 5.932], [6.304, 3.733, 9.847], [7.784, 0.705, 10.143], [1.703, 10.051, 6.477], [0.106, 1.935, 10.771], [5.287, 9.508, 12.356], [8.046, 6.326, 11.826], [7.252, 4.953, 12.037], [5.318, 7.782, 7.806], [0.31, 5.913, 7.257], [3.46, 8.271, 6.131], [4.814, 4.003, 12.172], [8.858, 8.914, 8.956], [5.643, 9.071, 8.739], [2.91, 9.288, 11.168], [2.117, 8.838, 8.556], [7.311, 4.863, 5.467], [4.976, 3.59, 5.416], [1.847, 2.175, 7.76], [2.095, 8.552, 6.958], [9.394, 7.481, 9.54], [0.24, 8.256, 13.289], [10.31, 0.426, 10.186], [9.296, 1.217, 6.298], [9.507, 6.153, 12.501], [3.026, 3.288, 9.814], [4.357, 10.012, 9.057], [9.771, 6.56, 8.282], [8.221, 6.625, 10.25], [6.4, 3.652, 8.249], [5.002, 7.804, 6.206], [8.697, 2.614, 5.722], [0.109, 7.632, 10.626], [8.28, 0.032, 5.748], [1.502, 2.001, 11.706], [7.935, 0.118, 12.732], [4.072, 1.216, 11.438], [8.997, 0.044, 9.264], [7.944, 1.284, 11.686], [1.604, 6.134, 12.479], [6.719, 10.214, 6.153], [3.318, 1.574, 5.894], [5.481, 2.404, 7.678], [7.877, 8.646, 18.125], [6.807, 9.146, 17.023], [8.514, 4.124, 6.279], [2.306, 0.766, 9.655], [6.064, 8.851, 5.528], [6.237, 3.832, 11.456], [7.256, 7.652, 12.41], [1.253, 4.799, 7.989], [3.837, 10.166, 12.188], [6.601, 2.532, 21.597], [9.223, 9.686, 19.274], [8.066, 2.529, 22.989], [2.795, 4.324, 19.332], [10.585, 4.309, 19.596], [1.348, 6.032, 21.6], [1.349, 9.536, 21.596], [1.351, 2.535, 21.606], [9.324, 9.545, 21.399], [4.112, 7.786, 23.356], [7.586, 10.174, 15.979], [10.653, 2.466, 17.782], [2.877, 0.642, 19.154], [6.918, 4.278, 23.419], [4.076, 9.546, 21.4], [1.388, 0.895, 17.886], [7.996, 2.794, 17.549], [4.111, 4.284, 23.366], [5.488, 7.78, 21.89], [8.071, 6.029, 22.988], [3.28, 7.837, 14.247], [1.674, 7.785, 23.409], [9.327, 2.533, 21.407], [5.482, 0.782, 21.889], [6.691, 4.334, 18.192], [4.78, 5.844, 14.928], [5.842, 8.069, 16.268], [0.232, 0.785, 21.891], [5.228, 0.875, 19.852], [3.776, 7.288, 16.093], [4.369, 9.62, 19.21], [6.924, 7.78, 23.415], [3.992, 6.026, 19.33], [6.67, 1.458, 16.86], [8.071, 9.534, 22.986], [3.946, 2.508, 19.294], [10.53, 0.836, 19.777], [5.728, 10.206, 17.675], [2.821, 6.032, 22.986], [6.598, 9.531, 21.6], [2.819, 2.533, 22.994], [9.358, 4.284, 23.363], [8.076, 4.218, 19.682], [1.667, 0.782, 23.418], [4.836, 6.959, 11.676], [5.306, 2.664, 17.811], [10.702, 6.094, 17.716], [6.5, 4.203, 16.093], [9.358, 0.782, 23.364], [2.426, 7.233, 19.516], [5.3, 4.275, 19.796], [9.283, 5.872, 19.244], [6.915, 0.782, 23.415], [3.325, 8.673, 17.611], [4.109, 0.785, 23.362], [1.67, 4.286, 23.42], [0.236, 7.785, 21.887], [9.165, 2.46, 19.233], [1.266, 7.837, 18.093], [0.235, 4.282, 21.895], [0.29, 9.628, 17.926], [9.325, 6.035, 21.403], [9.363, 7.786, 23.356], [4.078, 6.03, 21.403], [2.82, 9.537, 22.984], [4.076, 2.537, 21.408], [5.483, 4.278, 21.894], [0.627, 4.119, 15.774], [6.6, 6.028, 21.604], [1.338, 4.244, 17.825], [5.165, 7.818, 19.755], [8.071, 0.762, 18.976], [1.129, 2.226, 14.642], [4.317, 4.003, 16.154], [3.272, 3.349, 14.346], [1.705, 9.431, 14.595], [10.431, 0.2, 14.361], [2.706, 2.702, 17.457], [5.66, 1.816, 15.242], [4.706, 2.143, 13.493], [8.557, 7.326, 15.056], [10.538, 6.217, 15.173], [2.73, 5.65, 16.867], [8.803, 9.423, 14.21], [3.694, 5.923, 13.061], [10.189, 7.758, 19.672], [6.873, 6.242, 15.82], [7.942, 5.899, 17.733], [5.15, 5.777, 17.648], [9.31, 2.251, 11.69], [6.718, 2.346, 12.025], [1.42, 7.872, 16.043]]}, "run_times": ["melt and quench of 2 cells with the learned potential PET-MAD, 64 runs (164 atoms): 2,063 to 4,478 s each on 4 vCPUs (AMD EPYC, Intel Xeon).", "r²SCAN relaxation, 128 runs (164 atoms): 134 to 1,118 s each on 16 vCPUs (AMD EPYC, Intel Xeon).", "HSE06 single point, 4 runs (164 atoms): 460 to 933 s each on 16 vCPUs (AMD EPYC, Intel Xeon)."]}